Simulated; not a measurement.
{"formula": "Rb7O2BrCl2", "space_group": "Imm2", "property": "effective masses", "method": {"name": "r²SCAN+rVV10 without spin–orbit coupling or phonons, as the bare bands' conductivity masses, averaged over each edge's carriers at 300 K", "program": "The DFT code and BoltzTraP2 26.3.1"}, "notes": ["A carrier's mass is the harmonic mean over directions.", "The distance to the next band is the least at one k-point, among the states within 0.1 eV of the edge.", "Values are capped at 50 mₑ. A heavier mass is only rough, and the interpolation's noise can make it far too light.", "Coordinates of k are in the reciprocal axes of the conventional cell.", "The remaining notes are on the crystal's structure and ground state.", "The gap in r²SCAN+rVV10 is typically 20 to 30% too narrow, by our tests."], "caution": "Some of these results are doubtful; see the notes after them.", "values": {"electron_mass_mₑ": 0.45, "electron_masses_by_direction_mₑ": {"along a": 0.41, "along c": 0.48, "along b": 0.48}, "electron_density_of_states_mass_mₑ": 0.45, "effective_density_of_conduction_states_at_300_K_per_cm3": 7.5e+18, "conduction_bottom_at": "Γ", "distance_to_the_next_conduction_band_eV": 0.81, "hole_mass_mₑ": 5.1, "hole_masses_by_direction_mₑ": {"along a": 3.2, "along c": 3.6, "along b": "over 50"}, "hole_density_of_states_mass_mₑ": 5.5, "effective_density_of_valence_states_at_300_K_per_cm3": 3.2e+20, "valence_top_at": "zone-boundary point k = (0.5, 0.5, 0)", "distance_to_the_next_valence_band_eV": 0.01}, "structure": {"cell": {"a": 4.736, "b": 25.782, "c": 6.647}, "sites": [["Rb", "2a", 0, 0, 0], ["Rb", "4d", 0, 0.0896, 0.4619], ["Rb", "4d", 0, 0.2087, 0.1315], ["Rb", "4d", 0, 0.3803, 0.3972], ["O", "4d", 0, 0.1045, 0.0837], ["Br", "2b", 0, 0.5, 0.1073], ["Cl", "4d", 0, 0.2065, 0.632]], "relaxed_in": "r²SCAN+rVV10", "starting_structure": "a calculated one from the Alexandria database"}, "ground_state": {"method": "r²SCAN+rVV10", "program": "dft", "energy_above_hull_meV_per_atom": 78, "magnetic_order": "none"}, "notes_on_the_results": {"notes": ["Holes, whose edge lies at the zone-boundary point k = (0.5, 0.5, 0): 3.23 mₑ along a, 3.57 along c and 2300 along b, with a harmonic mean of 5.08. Their density-of-states mass, with all bands and valleys, is 5.47 mₑ. At the edge's own wavevector, the next band lies 0.03 eV lower. Among the states within 0.1 eV of the edge, that vertical distance falls to about 0.01 eV.", "The gap of these bands, 1.13 eV, is well under HSE06's with spin–orbit coupling, 2.03, so their edges may be other states than the real ones, or have other shapes."], "on_the_method": {"known_error": "We have no test on bands as narrow as its holes', whose masses depend strongly on the functional, and whose real carriers often hop as small polarons."}}, "run_times": {"this_property": ["r²SCAN+rVV10 single point with band energies, 5 runs (12 atoms, 25 k-points): from 12 s (bands at 40 k-points) to 52 s (bands at 320 k-points) on 16 vCPUs (Intel Xeon), summing to 2.3 min.", "r²SCAN+rVV10 single point with band energies (12 atoms, 25 k-points, bands at 1 k-point): 15 s on 4 vCPUs (Intel Xeon).", "BoltzTraP2, band interpolation and Boltzmann transport (12 atoms, 6 bands, 157 irreducible k-points): 5 s on 4 vCPUs (AMD EPYC).", "Together these used 38 vCPU-minutes."]}}